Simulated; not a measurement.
{"defect": "a vacancy of N", "passivant": "2 H", "place": "4.1 Å into the GaN from interface 1, the Ga face, (0001), of GaN under Al₂O₃", "stack": "Al₂O₃ on GaN(0001)", "series": ["the passivants of one N vacancy (at N93, a vacancy of N) in a stack of Al₂O₃ on GaN(0001), by the passivant", "2 H at the N vacancy of GaN in a stack of Al₂O₃ on GaN(0001), by its depth at interface 1, the Ga face, (0001), of GaN under Al₂O₃"], "model": "The clean cell has 285 atoms and is 11.5 × 11.5 Å in the plane. It repeats 13 Å of GaN and 11 Å of amorphous Al₂O₃, with no vacuum. The cell is a periodic stack of 13 Å of GaN(0001), at its own r²SCAN lattice in the plane, and 11 Å of amorphous Al₂O₃, of about 3.2 g/cm³. The channel's two faces have 14 Ga–O, 12 N–Al, 3 N–H and 1 Ga–H bonds. The film has just enough oxygen to close every shell. The learned potentials NEP89 and PET-MAD melted the film and cooled it over about 110 ps, with restraints that kept the faces' chosen bonds, the layers and a small dipole, and hindered its crystallising. It was chosen from several such quenches for a clean gap and a weak field in the channel, in r²SCAN. r²SCAN made and undid 24 defects in it, to let it settle, and relaxed its atoms and its period. A real interface has many local structures, and this is only one model. The disorder of so small a cell leaves a built-in field of about 0.9 V/nm in the film, in HSE06, which shifts its levels with depth. The Al₂O₃ has partly ordered, following the crystal, with its O in five planes, so it is no true glass, though its band edges are taken as the glass's.", "method": "Plane-wave PAW DFT in our DFT code, with waves that fade out about a cutoff of 510 eV and end at 561, the one k-point (¼, ¼, ¼) and 0.01 eV of Gaussian smearing. The meta-GGA r²SCAN and the screened hybrid HSE06 each relaxed all the atoms, at a fixed lattice. The learned potential PET-MAD, which knows no charge, relaxed 86 starts of the bare defect and 64 with the passivant, and proposed their forms. Rough neutral single points, and then the relaxed states' orbitals, suggested which charges could be stable with the Fermi level between about -0.2 and 3.5 eV on HSE06's scale below. No charge past ±4 was tried, nor past ±2 in a cell that differs from the clean one only by an O atom or an added H. This case is an exception, as its search went on to +5. r²SCAN relaxed the likeliest forms, and any that were built by rule, with the charge +3, +2, +1, 0, −1, −2, −3 or −4 when bare and +5, +3, +2, +1, 0, −1 or −2 with the passivant. In each charge that the bare defect or the passivated one held, it also relaxed any new form among the lowest two that another learned potential found from those forms and 32 or more distortions. For the bare and the passivated defect that search had two rounds, whose starts and forms are counted together, repeats included. The second had more and other distortions, and handed up to twice as many forms to r²SCAN. HSE06 relaxed the lowest of them, and further starts. Each charge's lowest state was then solved again with a free spin and a search for lower electronic states. A charge counts only if it stays at the defect, and its periodic images are removed by this study's own solution of Komsa and Pasquarello's model for layered dielectrics. The single points are only of the charges that HSE06 holds. So small a cell can't show a shallow level. A layer's band edges are calculated apart, in the same functional on a k-mesh, and lined up by the potential at its inner atoms. They are the bulk material's, and lack a thin layer's confinement, though a monolayer's are those of the lone sheet. A crystal's have r²SCAN's shift from spin–orbit coupling, which nothing else has, and a glass's lie in the tails of its bands. No energy has vibrations or temperature.", "known_errors": "Against 10 measured activation energies of H₂'s reaction with dangling bonds and of the H's loss, with zero-point terms, HSE06 was 0.35 eV off on average (16% of their size). That missed our marks, but beat predicting no change between like cases. The others' mean misses were: HISS 0.36 eV (17%), r²SCAN 0.39 eV (18%). At the Si and Ge of a channel, its barriers counted from H₂ in the gas were on average 0.33 eV too low (21%), and its energies to free an H atom 0.48 eV too high (18%). Some of the measured barriers count from H₂ dissolved in the oxide, which could move that first error by 0.1 eV (6%) either way. Those are all in Si, SiGe, SiC or SiO₂, and no other material's, passivant's or step's energy was checked. r²SCAN's anharmonic X–H stretches were on average 2.6% from 12 measured ones, some of them on free surfaces. That failed our check, as it did no better between like cases than predicting no change. Against 10 measured levels of dangling bonds at Si and SiC under SiO₂, HSE06 was 0.58 eV off on average (28% of the gap). That failed our check, as it did no better between like cases than predicting no change. On Si its +1/0 levels were on average 0.31 eV too low (28%), and its 0/−1 levels 0.13 eV too high (12%). On SiC those of a C adatom over a second-layer C, which may not be the measured centre, were 2.01 eV too high (62%). On the hollow site, which was tried afterwards, its +1/0 level was 0.43 eV too low (13%), and its 0/−1 level 0.92 eV too high (28%). Against 46 measured levels of main-group defects in bulk crystals, placed in the middle of such stacks' channels, HSE06 gave a value for 43, and was 0.13 eV off on average (7% of the gap). That missed our marks, but beat predicting no change between like cases. Against 24 measured levels of transition metals placed likewise, HSE06 was 0.18 eV off on average (13% of the gap). That passed our check. Against 9 measured levels in insulators, which are less surely assigned, HSE06 gave a value for 7, and was 0.54 eV off on average (8% of the insulator's calculated gap), mostly too low. That missed our marks, but beat predicting no change between like cases. Against 36 measured valence offsets at insulators, HSE06 was 0.73 eV off on average (36% of their size), mostly too low. That missed our marks, but beat predicting no change between like cases. HSE06's isotropic hyperfine couplings were a median of 22% from 9 measured ones. That missed our marks, but beat predicting no change between like cases. This stack's HSE06 barrier for holes from GaN into amorphous Al₂O₃, at its (0001) face, is 0.65 eV (60%) under the median of 5 laboratories' measurements, which span 1.4 eV. This stack's HSE06 barrier for holes from GaN into amorphous Al₂O₃, at its (000-1) face, is 0.56 eV (28%) under one laboratory's measurement. This stack's HSE06 barrier for electrons from GaN into amorphous Al₂O₃, at its (0001) face, is 0.40 eV (18%) under one laboratory's measurement. A 4×4 k-mesh moved r²SCAN's formation energies of seven defects by up to 0.03 eV (about 1%) in a stack on Si that is 12 Å wide, and a Si vacancy's by 0.18 eV (about 5%) in one of 11 Å. The search for forms had one round unless the method says two, and it can miss a lower one, above all in a glass. After one round, a harder search put some charge over 0.1 eV lower in r²SCAN in 18 of 70 random defects, by 0.55 eV on average (19% of those formation energies) and up to 1.3. After two, a third round did so in 8 of 50 others, by 0.47 eV on average (23% of those formation energies) and up to 1.0. A state with fewer than two unpaired electrons had our DFT code's light search for lower electronic states, and its standard one lowered none of 180 such states. In 139 defects, VASP's r²SCAN levels on the same structures differed by 0.02 eV on average (0.8% of the first layer's HSE06 gap). In 73 cases drawn at random, a wider search from another seed found a passivated form over 0.1 eV lower in r²SCAN for 21, by up to 3.44 eV (74% of its binding energy). In 69 cases, VASP's r²SCAN binding energy on the same structures differed by 0.03 eV on average (0.5%).", "notes": ["The lone interstitial: In HSE06's charge +1 it brings the new bonds N14–Ga59 and N74–H286. In HSE06's charge −1 it brings the new bonds Ga46–H286, Ga48–H286 and Ga58–H286.", "With the passivant: In charge 0 the atoms ended in different forms in HSE06 and r²SCAN, so part of their difference is one of structure.", "With the passivant: At a level outside the gap of GaN, one of the two charges would in time give its carrier to those bands. It stays at the defect here, since this thin cell's gap is wider or its own atoms hold it."], "conventions": "Edges, levels and orbitals count from each functional's own valence edge of GaN, where that layer comes nearest to the bare defect, though a lone interstitial inside that layer counts from the edge at its own place. A built-in field makes that edge vary with depth, which moves any energy that changes the charge. A binding energy is what it takes to remove the passivant, and a reaction energy is negative where passivation gives energy off. An energy at an edge or at mid-gap has the Fermi level there in GaN, and each defect in its lowest held charge. Atoms keep their numbers in the clean stack, added ones follow those, and z runs across the layers. Each near atom is at its periodic image nearest the defect, so a bond may cross the cell's edge. An IAO charge is an atom's charge in our DFT code's intrinsic atomic orbitals.", "band_edges_eV": {"HSE06": {"GaN": {"valence": 0.0, "conduction": 3.21}, "amorphous Al₂O₃": {"valence": -0.39, "conduction": 5.05}}, "HISS": {"GaN": {"valence": 0.0, "conduction": 4.06}, "amorphous Al₂O₃": {"valence": -0.64, "conduction": 5.87}}, "TASK": {"GaN": {"valence": 0.0, "conduction": 3.11}, "amorphous Al₂O₃": {"valence": -0.23, "conduction": 5.89}}, "r²SCAN": {"GaN": {"valence": 0.0, "conduction": 2.36}, "amorphous Al₂O₃": {"conduction": 4.25}}, "G₀W₀ from HSE06, in the bulk crystal, on HSE06's scale, with no like correction to the defect's levels": {"known_error": "G₀W₀'s edges aren't shown to be better than the hybrids'. It has no vertex terms or vibrations, its gap of Si is 1.41 eV, or 26% over the 1.12 measured at room temperature, and a start from r²SCAN made seven crystals' gaps 6 to 15% narrower.", "GaN": {"valence": -0.8, "conduction": 3.11}}}, "binding_energy_eV": {"against 2 free H atoms": {"with both in charge +3": {"HSE06": 5.17, "HISS": 5.31, "r²SCAN": 5.32}, "with both in charge +2": {"HSE06": 3.88, "HISS": 3.92, "r²SCAN": 4.08}, "with both in charge +1": {"HSE06": 4.33, "HISS": 4.53, "r²SCAN": 4.58}, "with both in charge 0": {"HSE06": 4.01, "HISS": 4.2, "r²SCAN": 4.21}, "with both in charge −1": {"HSE06": 3.99, "HISS": 4.16, "r²SCAN": 4.22}, "at the valence edge": {"HSE06": 5.17, "HISS": 5.31, "r²SCAN": 5.18}, "at mid-gap": {"HSE06": 4.33, "HISS": 4.53, "r²SCAN": 4.58}, "at the conduction edge": {"HSE06": 3.99, "HISS": 4.16, "r²SCAN": 4.51}}, "against 2 separate atoms of interstitial H, as found at one place 5.1 Å into the GaN": {"at the valence edge, where HSE06 gives that the charge +1": {"HSE06": -0.95}, "at mid-gap, where HSE06 gives that the charge +1": {"HSE06": 1.42, "r²SCAN": 1.9}, "at the conduction edge, where HSE06 gives that the charge −1": {"HSE06": 2.92, "r²SCAN": 3.74}}}, "reaction_energy_at_mid-gap_eV": {"exchanging atoms with H₂ molecules": {"HSE06": 0.2, "HISS": -0.01, "r²SCAN": 0.08}}, "effect on the gap of GaN": {"bare, it has a deep level in the gap; with the passivant, it has a deep level in the gap": ["HSE06", "HISS", "TASK", "r²SCAN"]}, "lowest_held_charges_as_the_Fermi_level_rises_through_that_gap": {"bare": {"HSE06": ["+3", "+1", "0", "−1"], "HISS": ["+3", "+1", "0", "−1"], "TASK": ["+1", "0", "−1"], "r²SCAN": ["+1", "0"]}, "passivated": {"HSE06": ["+3", "+1", "−1"], "HISS": ["+3", "+1", "−1"], "TASK": ["+3", "+1", "−1"], "r²SCAN": ["+3", "+1"]}}, "charge_transition_levels_eV": {"bare": {"+3/+2, which are never the lowest together in HSE06": {"HSE06": 0.52, "HISS": 0.92, "TASK": 0.03, "r²SCAN": -0.06}, "+3/+1": {"HSE06": 0.49, "HISS": 0.9, "TASK": -0.06, "r²SCAN": -0.07}, "+2/+1, which are never the lowest together in HSE06": {"HSE06": 0.45, "HISS": 0.87, "TASK": -0.14, "r²SCAN": -0.08}, "+1/0": {"HSE06": 2.95, "HISS": 3.49, "TASK": 2.52, "r²SCAN": 2.29}, "0/−1": {"HSE06": 3.02, "HISS": 3.54, "TASK": 2.56, "r²SCAN": 2.44}}, "passivated": {"+3/+2, which are never the lowest together in HSE06": {"HSE06": 1.82, "HISS": 2.31, "TASK": 1.4, "r²SCAN": 1.18}, "+3/+1": {"HSE06": 0.91, "HISS": 1.28, "TASK": 0.34, "r²SCAN": 0.3}, "+2/+1, which are never the lowest together in HSE06": {"HSE06": 0.0, "HISS": 0.26, "TASK": -0.72, "r²SCAN": -0.58}, "+1/0, which are never the lowest together in HSE06": {"HSE06": 3.28, "HISS": 3.81, "TASK": 3.0, "r²SCAN": 2.66}, "+1/−1": {"HSE06": 3.16, "HISS": 3.7, "TASK": 2.78, "r²SCAN": 2.55}, "0/−1, which are never the lowest together in HSE06": {"HSE06": 3.04, "HISS": 3.59, "TASK": 2.55, "r²SCAN": 2.44}}}, "agreement_of_the_functionals": {"spread_of_the_binding_energy_at_mid-gap": "0.25 eV, or 6% of HSE06's binding energy", "all_give_the_reaction_with_the_elements_one_sign": false}, "bare_at_mid-gap_in_HSE06": [{"charge": "+1", "net_spin_moment_mu_B": 0, "atoms": [{"atom": "Ga108", "bonds_angstrom": {"N92": 1.927, "N96": 1.927, "N123": 1.945}, "bond_angles_degrees": [108.7, 110.1, 111.8], "iao_charge": 0.68, "iao_charge_in_the_clean_stack": 0.85}, {"atom": "Ga109", "bonds_angstrom": {"N94": 1.923, "N97": 1.93, "N124": 1.961}, "bond_angles_degrees": [109.8, 110.7, 110.9], "iao_charge": 0.69, "iao_charge_in_the_clean_stack": 0.85}, {"atom": "Ga118", "bonds_angstrom": {"N104": 1.91, "N103": 1.921, "N133": 1.939}, "bond_angles_degrees": [111.2, 111.9, 113.0], "iao_charge": 0.72, "iao_charge_in_the_clean_stack": 0.85}, {"atom": "Ga78", "bonds_angstrom": {"N64": 1.913, "N73": 1.913, "N63": 1.916}, "bond_angles_degrees": [111.8, 112.2, 112.7], "iao_charge": 0.74, "iao_charge_in_the_clean_stack": 0.85}], "distances_across_the_defect_angstrom": {"Ga108–Ga109": 3.21, "Ga108–Ga78": 3.24, "Ga109–Ga78": 3.28, "Ga109–Ga118": 3.29, "Ga108–Ga118": 3.3, "Ga118–Ga78": 3.35}, "largest_move_of_a_host_atom_angstrom": {"within 5 Å": 0.1, "beyond": 0.05}, "localised_orbitals": [{"eV": -0.18, "spin": "both", "filling": 1.0, "share_on_the_near_atoms": 0.77, "largest_shares": {"Ga108": 0.12, "Ga109": 0.12, "Ga118": 0.1, "Ga78": 0.09}}, {"eV": 3.42, "spin": "both", "filling": 0.0, "share_on_the_near_atoms": 0.71, "largest_shares": {"Ga78": 0.19, "Ga118": 0.16, "N133": 0.06, "Ga108": 0.05}}, {"eV": 3.51, "spin": "both", "filling": 0.0, "share_on_the_near_atoms": 0.58, "largest_shares": {"Ga109": 0.16, "Ga78": 0.09, "Ga118": 0.07, "Ga108": 0.04}}, {"eV": 3.73, "spin": "both", "filling": 0.0, "share_on_the_near_atoms": 0.74, "largest_shares": {"Ga108": 0.25, "Ga109": 0.09, "Ga118": 0.08, "Ga78": 0.05}}], "included_correction_for_periodic_images_eV": 0.11}], "passivated_in_HSE06": [{"charge": "+3", "net_spin_moment_mu_B": 0, "atoms": [{"atom": "H286", "bonds_angstrom": {"Ga108": 1.815}, "iao_charge": -0.17}, {"atom": "H287", "bonds_angstrom": {"N123": 1.008}, "iao_charge": 0.25}, {"atom": "Ga108", "bonds_angstrom": {"H286": 1.815, "N96": 1.882, "N92": 1.904, "N123": 1.945}, "bond_angles_degrees": [98.1, 107.0, 109.7, 111.0, 112.4, 116.8], "iao_charge": 0.79, "iao_charge_in_the_clean_stack": 0.85}, {"atom": "Ga109", "bonds_angstrom": {"N94": 1.884, "N97": 1.888, "N124": 1.92}, "bond_angles_degrees": [114.4, 115.1, 116.2], "iao_charge": 0.84, "iao_charge_in_the_clean_stack": 0.85}, {"atom": "Ga118", "bonds_angstrom": {"N104": 1.865, "N103": 1.875, "N133": 1.894}, "bond_angles_degrees": [115.8, 118.4, 118.6], "iao_charge": 0.88, "iao_charge_in_the_clean_stack": 0.85}, {"atom": "Ga78", "bonds_angstrom": {"N64": 1.87, "N73": 1.871, "N63": 1.874}, "bond_angles_degrees": [118.1, 118.6, 119.0], "iao_charge": 0.88, "iao_charge_in_the_clean_stack": 0.85}, {"atom": "N123", "bonds_angstrom": {"H287": 1.008, "Ga138": 1.926, "Ga108": 1.945, "Ga141": 1.984}, "bond_angles_degrees": [95.8, 101.0, 112.5, 112.9, 113.7, 118.1], "iao_charge": -0.79, "iao_charge_in_the_clean_stack": -0.86}, {"atom": "Ga137", "bonds_angstrom": {"O152": 1.783, "N122": 1.871, "N121": 1.891}, "bond_angles_degrees": [109.9, 113.9, 136.0], "iao_charge": 0.98, "iao_charge_in_the_clean_stack": 0.94}], "distances_across_the_defect_angstrom": {"Ga108–Ga109": 3.38, "Ga108–Ga78": 3.46, "Ga108–Ga118": 3.61, "Ga109–Ga118": 3.69, "Ga109–Ga78": 3.71, "Ga118–Ga78": 3.86}, "new_bonds_angstrom": {"Ga108–H286": 1.82, "N123–H287": 1.01}, "broken_bonds_angstrom": {"N123–Ga137": 2.93}, "largest_move_of_a_host_atom_angstrom": {"within 5 Å": 0.72, "beyond": 0.14}, "localised_orbitals": [{"eV": 2.89, "spin": "both", "filling": 0.0, "share_on_the_near_atoms": 0.45, "largest_shares": {"H286": 0.11, "Ga118": 0.1, "Ga109": 0.06, "N133": 0.04}}, {"eV": 2.98, "spin": "both", "filling": 0.0, "share_on_the_near_atoms": 0.66, "largest_shares": {"H286": 0.18, "Ga109": 0.1, "Ga108": 0.09, "Ga118": 0.08}}, {"eV": 3.34, "spin": "both", "filling": 0.0, "share_on_the_near_atoms": 0.59, "largest_shares": {"H286": 0.14, "Ga78": 0.12, "Ga108": 0.05, "N73": 0.04}}], "included_correction_for_periodic_images_eV": 0.88}, {"charge": "+2", "net_spin_moment_mu_B": 1, "atoms": [{"atom": "H286", "bonds_angstrom": {"Ga109": 1.84, "Ga118": 1.842}, "bond_angles_degrees": [138.1], "iao_charge": -0.15}, {"atom": "H287", "bonds_angstrom": {"N123": 1.012}, "iao_charge": 0.25}, {"atom": "Ga108", "bonds_angstrom": {"N96": 1.891, "N92": 1.896, "Ga78": 2.643}, "bond_angles_degrees": [113.0, 114.3, 117.7], "iao_charge": 0.61, "iao_charge_in_the_clean_stack": 0.85}, {"atom": "Ga109", "bonds_angstrom": {"H286": 1.84, "N94": 1.896, "N97": 1.921, "N124": 1.928}, "bond_angles_degrees": [94.3, 100.1, 111.4, 113.7, 117.5, 118.3], "iao_charge": 0.81, "iao_charge_in_the_clean_stack": 0.85}, {"atom": "Ga118", "bonds_angstrom": {"H286": 1.842, "N104": 1.893, "N133": 1.918, "N103": 1.92}, "bond_angles_degrees": [95.6, 100.2, 112.8, 113.6, 115.3, 117.3], "iao_charge": 0.8, "iao_charge_in_the_clean_stack": 0.85}, {"atom": "Ga78", "bonds_angstrom": {"N73": 1.886, "N64": 1.886, "N63": 1.942, "Ga108": 2.643}, "bond_angles_degrees": [60.0, 115.3, 116.9, 117.6, 117.9, 118.0], "iao_charge": 0.76, "iao_charge_in_the_clean_stack": 0.85}, {"atom": "N123", "bonds_angstrom": {"H287": 1.012, "Ga138": 1.936, "Ga141": 1.974, "Ga137": 1.976}, "bond_angles_degrees": [97.4, 99.0, 111.4, 114.0, 116.1, 117.0], "iao_charge": -0.8, "iao_charge_in_the_clean_stack": -0.86}], "distances_across_the_defect_angstrom": {"Ga108–Ga78": 2.64, "Ga109–Ga118": 3.44, "Ga108–Ga109": 3.45, "Ga108–Ga118": 3.5, "Ga109–Ga78": 3.63, "Ga118–Ga78": 3.66}, "new_bonds_angstrom": {"Ga78–Ga108": 2.64, "Ga109–H286": 1.84, "Ga118–H286": 1.84, "N123–H287": 1.01}, "broken_bonds_angstrom": {"Ga108–N123": 3.06}, "largest_move_of_a_host_atom_angstrom": {"within 5 Å": 0.88, "beyond": 0.12}, "hirshfeld_spins": {"Ga108": 0.28, "H286": 0.06}, "hyperfine_couplings_MHz": [{"atom": "Ga108", "isotope": "Ga-69", "isotropic": 1896.5, "principal_values": [1819.0, 1820.0, 2050.5]}, {"atom": "Ga78", "isotope": "Ga-69", "isotropic": 86.4, "principal_values": [44.6, 46.0, 168.5]}, {"atom": "H286", "isotope": "H-1", "isotropic": 128.7, "principal_values": [120.5, 124.8, 140.9]}, {"atom": "Ga118", "isotope": "Ga-69", "isotropic": 54.0, "principal_values": [45.1, 45.7, 71.3]}], "localised_orbitals": [{"eV": 0.29, "spin": "up", "filling": 1.0, "share_on_the_near_atoms": 0.69, "largest_shares": {"Ga108": 0.23, "N63": 0.12, "Ga78": 0.11}}, {"eV": 1.78, "spin": "down", "filling": 0.0, "share_on_the_near_atoms": 0.71, "largest_shares": {"Ga108": 0.25, "Ga78": 0.12, "N63": 0.1}}, {"eV": 3.11, "spin": "up", "filling": 0.0, "share_on_the_near_atoms": 0.6, "largest_shares": {"Ga109": 0.09, "Ga118": 0.09, "N103": 0.04}}, {"eV": 3.19, "spin": "down", "filling": 0.0, "share_on_the_near_atoms": 0.55, "largest_shares": {"H286": 0.12, "Ga109": 0.09, "Ga118": 0.09, "N103": 0.04}}], "included_correction_for_periodic_images_eV": 0.4}, {"charge": "+1", "net_spin_moment_mu_B": 0, "atoms": [{"atom": "H286", "bonds_angstrom": {"Ga78": 1.718, "Ga108": 1.738}, "bond_angles_degrees": [146.8], "iao_charge": -0.18}, {"atom": "H287", "bonds_angstrom": {"Ga118": 1.731, "Ga109": 1.746}, "bond_angles_degrees": [157.6], "iao_charge": -0.19}, {"atom": "Ga108", "bonds_angstrom": {"H286": 1.738, "N92": 1.9, "N96": 1.902, "N123": 1.942}, "bond_angles_degrees": [95.7, 97.6, 110.6, 112.1, 117.7, 122.3], "iao_charge": 0.8, "iao_charge_in_the_clean_stack": 0.85}, {"atom": "Ga109", "bonds_angstrom": {"H287": 1.746, "N94": 1.899, "N97": 1.93, "N124": 1.936}, "bond_angles_degrees": [90.6, 95.0, 111.3, 112.8, 118.4, 127.2], "iao_charge": 0.81, "iao_charge_in_the_clean_stack": 0.85}, {"atom": "Ga118", "bonds_angstrom": {"H287": 1.731, "N104": 1.897, "N133": 1.927, "N103": 1.931}, "bond_angles_degrees": [91.9, 95.5, 111.9, 113.4, 118.1, 124.2], "iao_charge": 0.8, "iao_charge_in_the_clean_stack": 0.85}, {"atom": "Ga78", "bonds_angstrom": {"H286": 1.718, "N63": 1.909, "N73": 1.917, "N64": 1.917}, "bond_angles_degrees": [88.8, 109.8, 111.8, 112.9, 115.6, 116.5], "iao_charge": 0.8, "iao_charge_in_the_clean_stack": 0.85}], "distances_across_the_defect_angstrom": {"Ga108–Ga78": 3.31, "Ga109–Ga118": 3.41, "Ga108–Ga109": 3.54, "Ga109–Ga78": 3.59, "Ga108–Ga118": 3.59, "Ga118–Ga78": 3.62}, "new_bonds_angstrom": {"Ga78–H286": 1.72, "Ga108–H286": 1.74, "Ga109–H287": 1.75, "Ga118–H287": 1.73}, "largest_move_of_a_host_atom_angstrom": {"within 5 Å": 0.25, "beyond": 0.09}, "localised_orbitals": [{"eV": 3.54, "spin": "both", "filling": 0.0, "share_on_the_near_atoms": 0.43, "largest_shares": {"Ga109": 0.07, "H287": 0.07, "Ga118": 0.07, "H286": 0.04}}, {"eV": 3.74, "spin": "both", "filling": 0.0, "share_on_the_near_atoms": 0.7, "largest_shares": {"H286": 0.12, "Ga78": 0.1, "H287": 0.07}}, {"eV": 4.01, "spin": "both", "filling": 0.0, "share_on_the_near_atoms": 0.4, "largest_shares": {"Ga109": 0.07, "H287": 0.07, "Ga118": 0.06, "H286": 0.04}}], "included_correction_for_periodic_images_eV": 0.11, "near_atoms_angstrom": {"H286": [0.61, -0.43, -0.56], "H287": [-0.47, 0.53, 0.64], "Ga118": [-1.88, -0.45, 0.75], "Ga108": [1.58, -1.38, 0.52], "Ga109": [0.5, 1.98, 0.74], "Ga78": [0.2, -0.07, -2.19], "N103": [-2.04, -2.22, 0.0], "Ga138": [0.07, 0.0, 3.04], "N123": [1.44, -1.23, 2.45], "N73": [-1.62, -0.5, -2.61], "N104": [-3.05, 0.81, -0.05], "N97": [2.24, 2.28, -0.05], "N64": [0.55, 1.77, -2.62], "N94": [-0.81, 3.12, -0.03], "N92": [0.99, -3.09, -0.06], "N133": [-1.78, -0.5, 2.68], "N124": [0.57, 1.83, 2.67], "N96": [3.25, -0.75, -0.12], "N63": [1.5, -1.34, -2.75], "Ga119": [-2.56, 2.57, 0.64], "Ga77": [1.01, -3.08, -2.03], "Ga81": [3.24, -0.77, -2.08]}}, {"charge": "0", "net_spin_moment_mu_B": 1, "atoms": [{"atom": "H286", "bonds_angstrom": {"Ga78": 1.632, "Ga108": 1.785}, "bond_angles_degrees": [146.1], "iao_charge": -0.15}, {"atom": "H287", "bonds_angstrom": {"Ga118": 1.645, "Ga109": 1.757}, "bond_angles_degrees": [163.0], "iao_charge": -0.16}, {"atom": "Ga108", "bonds_angstrom": {"H286": 1.785, "N96": 1.922, "N92": 1.965, "N123": 1.973}, "bond_angles_degrees": [89.9, 103.6, 105.8, 111.6, 113.8, 129.3], "iao_charge": 0.69, "iao_charge_in_the_clean_stack": 0.85}, {"atom": "Ga109", "bonds_angstrom": {"H287": 1.757, "N97": 1.955, "N94": 1.965, "N124": 1.971}, "bond_angles_degrees": [90.9, 93.8, 106.3, 112.0, 114.7, 136.6], "iao_charge": 0.68, "iao_charge_in_the_clean_stack": 0.85}, {"atom": "Ga118", "bonds_angstrom": {"H287": 1.645, "N104": 1.914, "N103": 1.943, "N133": 1.967}, "bond_angles_degrees": [91.5, 97.0, 110.2, 114.0, 116.2, 126.4], "iao_charge": 0.72, "iao_charge_in_the_clean_stack": 0.85}, {"atom": "Ga78", "bonds_angstrom": {"H286": 1.632, "N73": 1.928, "N63": 1.932, "N64": 1.938}, "bond_angles_degrees": [91.1, 110.3, 110.5, 112.7, 115.3, 115.8], "iao_charge": 0.73, "iao_charge_in_the_clean_stack": 0.85}], "distances_across_the_defect_angstrom": {"Ga108–Ga109": 3.2, "Ga108–Ga78": 3.27, "Ga109–Ga118": 3.36, "Ga108–Ga118": 3.5, "Ga109–Ga78": 3.51, "Ga118–Ga78": 3.51}, "new_bonds_angstrom": {"Ga78–H286": 1.63, "Ga108–H286": 1.78, "Ga109–H287": 1.76, "Ga118–H287": 1.64}, "largest_move_of_a_host_atom_angstrom": {"within 5 Å": 0.21, "beyond": 0.05}, "hirshfeld_spins": {"Ga109": 0.17, "Ga108": 0.16, "Ga118": 0.09, "Ga78": 0.06}, "hyperfine_couplings_MHz": [{"atom": "Ga109", "isotope": "Ga-69", "isotropic": 926.4, "principal_values": [885.8, 888.3, 1005.1]}, {"atom": "Ga108", "isotope": "Ga-69", "isotropic": 807.7, "principal_values": [768.7, 771.8, 882.6]}, {"atom": "Ga118", "isotope": "Ga-69", "isotropic": 543.9, "principal_values": [514.6, 515.1, 602.0]}, {"atom": "Ga78", "isotope": "Ga-69", "isotropic": 280.2, "principal_values": [263.3, 264.4, 313.0]}], "localised_orbitals": [{"eV": 2.69, "spin": "up", "filling": 1.0, "share_on_the_near_atoms": 0.78, "largest_shares": {"Ga108": 0.12, "H287": 0.1, "H286": 0.1}}, {"eV": 3.85, "spin": "down", "filling": 0.0, "share_on_the_near_atoms": 0.45, "largest_shares": {"Ga109": 0.08, "H287": 0.05, "H286": 0.05, "Ga108": 0.05}}, {"eV": 3.93, "spin": "up", "filling": 0.0, "share_on_the_near_atoms": 0.43, "largest_shares": {"Ga108": 0.06, "H286": 0.05, "H287": 0.05, "Ga78": 0.03}}, {"eV": 4.09, "spin": "down", "filling": 0.0, "share_on_the_near_atoms": 0.53, "largest_shares": {"Ga108": 0.11, "H286": 0.07, "Ga78": 0.05, "H287": 0.05}}], "included_correction_for_periodic_images_eV": 0.0}, {"charge": "−1", "net_spin_moment_mu_B": 0, "atoms": [{"atom": "H286", "bonds_angstrom": {"Ga109": 1.619, "Ga118": 1.755}, "bond_angles_degrees": [174.9], "iao_charge": -0.17}, {"atom": "H287", "bonds_angstrom": {"Ga118": 1.655, "Ga108": 1.708}, "bond_angles_degrees": [153.8], "iao_charge": -0.18}, {"atom": "Ga108", "bonds_angstrom": {"H287": 1.708, "N92": 1.978, "N96": 1.992, "N123": 2.086, "Ga78": 2.732}, "iao_charge": 0.57, "iao_charge_in_the_clean_stack": 0.85}, {"atom": "Ga109", "bonds_angstrom": {"H286": 1.619, "N94": 1.941, "N97": 1.953, "N124": 2.012}, "bond_angles_degrees": [89.2, 89.3, 108.7, 109.9, 112.8, 144.6], "iao_charge": 0.7, "iao_charge_in_the_clean_stack": 0.85}, {"atom": "Ga118", "bonds_angstrom": {"H287": 1.655, "H286": 1.755, "N104": 1.953, "N133": 1.971, "N103": 1.977}, "iao_charge": 0.73, "iao_charge_in_the_clean_stack": 0.85}, {"atom": "Ga78", "bonds_angstrom": {"N63": 1.995, "N64": 2.008, "N73": 2.045, "Ga108": 2.732}, "bond_angles_degrees": [81.3, 100.8, 104.0, 108.6, 123.2, 131.5], "iao_charge": 0.5, "iao_charge_in_the_clean_stack": 0.85}], "distances_across_the_defect_angstrom": {"Ga108–Ga78": 2.73, "Ga109–Ga78": 3.1, "Ga108–Ga109": 3.21, "Ga108–Ga118": 3.28, "Ga109–Ga118": 3.37, "Ga118–Ga78": 3.4}, "new_bonds_angstrom": {"Ga78–Ga108": 2.73, "Ga108–H287": 1.71, "Ga109–H286": 1.62, "Ga118–H286": 1.75, "Ga118–H287": 1.66, "O155–Al213": 2.2}, "largest_move_of_a_host_atom_angstrom": {"within 5 Å": 0.24, "beyond": 0.23}, "localised_orbitals": [{"eV": 0.65, "spin": "both", "filling": 1.0, "share_on_the_near_atoms": 0.79, "largest_shares": {"H287": 0.18, "N103": 0.08, "N92": 0.07}}, {"eV": 1.84, "spin": "both", "filling": 1.0, "share_on_the_near_atoms": 0.73, "largest_shares": {"Ga78": 0.23, "Ga108": 0.12, "N63": 0.07, "H286": 0.07}}, {"eV": 4.62, "spin": "both", "filling": 0.0, "share_on_the_near_atoms": 0.44, "largest_shares": {"Ga78": 0.06, "Ga109": 0.06, "Ga108": 0.05, "H286": 0.04}}], "included_correction_for_periodic_images_eV": 0.1}], "hydrogen's_vibrations_in_r²SCAN": {"charge": "+1", "harmonic_modes_of_its_H_with_all_other_atoms_held_per_cm": [611, 776, 829, 1270, 1509, 1519], "their_zero_point_energy_eV": {"H": 0.404, "D": 0.286}}, "higher_forms_with_the_passivant": {"charge +3": {"HSE06": [{"eV_higher": 0.15, "net_spin_moment_mu_B": 0, "new_bonds_angstrom": {"N63–Ga108": 2.19, "Ga108–H286": 1.68, "N123–H287": 1.01}, "broken_bonds_angstrom": {"Ga108–N123": 3.04}}], "r²SCAN": [{"eV_higher": 0.17, "net_spin_moment_mu_B": 0, "new_bonds_angstrom": {"N63–Ga108": 2.21, "Ga108–H286": 1.68, "N123–H287": 1.01}, "broken_bonds_angstrom": {"Ga108–N123": 3.03}}, {"eV_higher": 0.24, "net_spin_moment_mu_B": 0, "new_bonds_angstrom": {"N33–Ga78": 2.35, "N64–H286": 1.03, "Ga108–H287": 1.92}, "broken_bonds_angstrom": {"Ga49–N64": 2.48}}, {"eV_higher": 0.42, "net_spin_moment_mu_B": 0, "new_bonds_angstrom": {"Ga108–H286": 1.85, "N123–H287": 1.03}, "broken_bonds_angstrom": {"N123–Ga137": 2.44}}, {"eV_higher": 0.93, "net_spin_moment_mu_B": 0, "new_bonds_angstrom": {"H286–H287": 0.76}}, {"eV_higher": 1.21, "net_spin_moment_mu_B": 0, "new_bonds_angstrom": {"N94–H287": 1.02, "Ga108–Ga109": 2.72, "Ga110–H287": 1.93, "N123–H286": 1.04}, "broken_bonds_angstrom": {"N94–Ga110": 2.8, "Ga108–N123": 2.61}}, {"eV_higher": 1.31, "net_spin_moment_mu_B": 0, "new_bonds_angstrom": {"N92–H286": 1.02, "N103–H287": 1.01, "Ga107–H286": 1.93}, "broken_bonds_angstrom": {"Ga88–N103": 2.94, "N92–Ga107": 2.72}}, {"eV_higher": 1.52, "net_spin_moment_mu_B": 0, "new_bonds_angstrom": {"N103–H286": 1.01, "N104–H287": 1.03}, "broken_bonds_angstrom": {"Ga88–N103": 2.92}}]}, "charge +2": {"r²SCAN": [{"eV_higher": 0.29, "net_spin_moment_mu_B": 1, "new_bonds_angstrom": {"Ga78–H286": 1.79, "Ga108–H286": 1.71, "N123–H287": 1.01}, "broken_bonds_angstrom": {"N123–Ga137": 2.94}}, {"eV_higher": 0.88, "net_spin_moment_mu_B": 1, "new_bonds_angstrom": {"N64–H287": 1.02, "N73–H286": 1.02, "Ga78–Ga108": 2.43, "Ga78–Ga118": 2.69}, "broken_bonds_angstrom": {"N64–Ga78": 2.95, "N73–Ga78": 2.9}}, {"eV_higher": 1.04, "net_spin_moment_mu_B": 1, "new_bonds_angstrom": {"N73–H287": 1.01, "Ga78–Ga108": 2.84, "Ga78–Ga109": 2.73, "N97–H286": 1.01, "Ga109–Ga118": 2.6}, "broken_bonds_angstrom": {"N73–Ga78": 2.92, "N97–Ga109": 2.97}}, {"eV_higher": 1.12, "net_spin_moment_mu_B": 1, "new_bonds_angstrom": {"Ga78–Ga108": 2.64, "N103–H287": 1.01, "N123–H286": 1.03}, "broken_bonds_angstrom": {"Ga88–N103": 2.92, "Ga108–N123": 2.99}}]}, "charge +1": {"r²SCAN": [{"eV_higher": 0.08, "net_spin_moment_mu_B": 0, "new_bonds_angstrom": {"Ga78–H286": 1.72, "Ga108–H287": 1.76, "Ga109–H286": 1.74, "Ga118–H287": 1.71}}, {"eV_higher": 0.11, "net_spin_moment_mu_B": 0, "new_bonds_angstrom": {"Ga78–H286": 1.72, "Ga108–H287": 1.73, "Ga109–H287": 1.7, "Ga118–H286": 1.74}}, {"eV_higher": 1.12, "net_spin_moment_mu_B": 0, "new_bonds_angstrom": {"Ga78–Ga108": 2.41, "Ga109–H286": 1.74, "Ga118–H286": 1.71, "N123–H287": 1.02}, "broken_bonds_angstrom": {"Ga108–N123": 3.02}}, {"eV_higher": 2.08, "net_spin_moment_mu_B": 0, "new_bonds_angstrom": {"Ga78–H286": 1.68, "Ga108–H286": 1.66, "Ga109–Ga118": 2.78, "N123–H287": 1.01}, "broken_bonds_angstrom": {"N123–Ga137": 2.92}}, {"eV_higher": 2.25, "net_spin_moment_mu_B": 0, "new_bonds_angstrom": {"Ga78–Ga108": 2.41, "N103–H287": 1.01, "Ga109–Ga118": 2.46, "N123–H286": 1.02}, "broken_bonds_angstrom": {"N103–Ga118": 3.02, "Ga108–N123": 3.02}}, {"eV_higher": 2.45, "net_spin_moment_mu_B": 0, "new_bonds_angstrom": {"N73–H287": 1.01, "Ga78–Ga108": 2.63, "Ga78–Ga109": 2.8, "N97–H286": 1.01, "Ga109–Ga118": 2.41}, "broken_bonds_angstrom": {"N73–Ga78": 2.97, "N97–Ga109": 3.06}}, {"eV_higher": 2.66, "net_spin_moment_mu_B": 0, "new_bonds_angstrom": {"N64–H287": 1.02, "N73–H286": 1.02, "Ga78–Ga108": 2.39, "Ga78–Ga109": 2.45, "Ga78–Ga118": 2.76}, "broken_bonds_angstrom": {"N64–Ga78": 2.94, "N73–Ga78": 2.97}}, {"eV_higher": 2.9, "net_spin_moment_mu_B": 0, "new_bonds_angstrom": {"N97–H287": 1.01, "N103–H286": 1.04, "Ga109–Ga118": 2.37}, "broken_bonds_angstrom": {"N97–Ga109": 3.01}}]}, "charge 0": {"r²SCAN": [{"eV_higher": 0.03, "net_spin_moment_mu_B": 1, "new_bonds_angstrom": {"Ga78–H286": 1.64, "Ga108–H287": 1.68, "Ga109–H286": 1.78, "Ga118–H287": 1.7}}, {"eV_higher": 0.88, "net_spin_moment_mu_B": 1, "new_bonds_angstrom": {"Ga78–Ga108": 2.46, "Ga109–H287": 1.7, "Ga118–H287": 1.65, "N123–H286": 1.03}, "broken_bonds_angstrom": {"Ga108–N123": 2.96}}, {"eV_higher": 1.11, "net_spin_moment_mu_B": 1, "new_bonds_angstrom": {"N103–H286": 1.01, "Ga108–H287": 1.9, "Ga109–Ga118": 2.49, "Ga118–H287": 1.62}, "broken_bonds_angstrom": {"N103–Ga118": 3.04}}]}, "charge −1": {"HSE06": [{"eV_higher": 0.07, "net_spin_moment_mu_B": 0, "new_bonds_angstrom": {"Ga78–Ga108": 2.69, "Ga108–H287": 1.7, "Ga109–H286": 1.81, "Ga109–H287": 1.61, "Ga118–H286": 1.6}}], "r²SCAN": [{"eV_higher": 0.07, "net_spin_moment_mu_B": 0, "new_bonds_angstrom": {"Ga78–Ga108": 2.69, "Ga108–H287": 1.68, "Ga109–H286": 1.79, "Ga109–H287": 1.61, "Ga118–H286": 1.6}}, {"eV_higher": 0.1, "net_spin_moment_mu_B": 0, "new_bonds_angstrom": {"Ga78–H286": 1.58, "Ga108–Ga109": 2.69, "Ga108–H287": 1.74, "Ga118–H287": 1.59}}, {"net_spin_moment_mu_B": 0, "new_bonds_angstrom": {"Ga78–H286": 1.59, "Ga108–H286": 1.93, "Ga108–H287": 1.61, "Ga109–Ga118": 2.71, "Ga118–H287": 1.73}}, {"eV_higher": 0.18, "net_spin_moment_mu_B": 0, "new_bonds_angstrom": {"Ga78–H286": 1.57, "Ga108–Ga118": 2.75, "Ga108–H287": 1.72, "Ga109–H287": 1.57}}]}}, "run_times": ["r²SCAN relaxation in our DFT code, 56 runs (284 to 286 atoms): 75 to 3,165 s each on 16 vCPUs (AMD EPYC, AMD EPYC 9755, AMD EPYC 9R45, Intel Xeon, Intel Xeon 6975P-C).", "search of the defect's forms with the learned potential PET-MAD, 6 runs (284 to 286 atoms): 220 to 578 s each on 16 vCPUs (AMD EPYC, Intel Xeon).", "r²SCAN single point with a search for lower states in our DFT code, 9 runs (284 to 286 atoms): 141 to 670 s each on 16 vCPUs (AMD EPYC, AMD EPYC 9755, Intel Xeon).", "r²SCAN rough single points on the proposed forms in our DFT code, 15 runs (284 to 286 atoms): 64 to 297 s each on 16 vCPUs (AMD EPYC, AMD EPYC 9755, Intel Xeon, Intel Xeon 6975P-C).", "relaxations with a learned potential, and not DFT, 27 runs (284 to 286 atoms): 6 to 24 s each on one shared H100.", "r²SCAN relaxation in our DFT code, 57 runs (284 to 286 atoms): 11 to 38 s each on one H100.", "HSE06 relaxation in our DFT code, 4 runs (285 to 286 atoms): 310 to 690 s each on 16 vCPUs (AMD EPYC, Intel Xeon).", "HSE06 single point with a search for lower states in our DFT code, 4 runs (285 to 286 atoms): 611 to 1,440 s each on 32 vCPUs (AMD EPYC, Intel Xeon).", "HSE06 relaxation in our DFT code, 16 runs (284 to 286 atoms): 16 to 59 s each on one H100.", "HSE06 single point with a search for lower states in our DFT code, 10 runs (284 to 286 atoms): 38 to 49 s each on one H100.", "HISS single point with a search for lower states in our DFT code, 6 runs (284 to 285 atoms): 607 to 1,497 s each on 32 vCPUs (AMD EPYC, Intel Xeon).", "TASK single point with a search for lower states in our DFT code, 6 runs (284 to 285 atoms): 132 to 926 s each on 16 vCPUs (AMD EPYC, Intel Xeon).", "r²SCAN single point with a search for lower states in our DFT code, 6 runs (286 atoms): 13 to 22 s each on one H100.", "HISS single point with a search for lower states in our DFT code, 5 runs (286 atoms): 54 to 64 s each on one H100.", "TASK single point with a search for lower states in our DFT code, 5 runs (286 atoms): 13 to 28 s each on one H100.", "r²SCAN displacements of hydrogen in our DFT code (286 atoms): 704 s on 16 vCPUs (AMD EPYC 9755).", "HSE06 relaxation in our DFT code (286 atoms): 382 s on 32 vCPUs (AMD EPYC)."]}